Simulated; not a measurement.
{"formula": "LaIrGe", "space_group": "I4_1md", "property": "phonon spectrum", "method": {"name": "harmonic phonons by finite displacements in r²SCAN", "program": "The DFT code for the forces and phonopy 4.13 for the dynamical matrices, with our own scripts for the force constants, their interpolation and the sums", "known_error": "In our tests on crystals that r²SCAN makes metals without moments, the entropy at 298 K was typically 2% from the measured one and at worst 13% too low (13 crystals), the highest optical frequency at Γ, without any longitudinal shift, typically 4% and at worst 14% (14), and the zone's boundary wasn't tested. Those tests had phonopy's usual interpolation, and not this one, which hasn't been tested against measurement. It's least sure for the softest sound waves, which it can make too stiff or too soft, and so for the displacements, above all in layers, chains or molecules."}, "notes": ["The force constants are from frozen waves at 10 distinct wavevectors, on a superlattice that is at least 12 Å across. The softest waves were calculated again with more k-points.", "The electrons are smeared by 0.15 eV, which weakens any anomaly that comes from the Fermi surface.", "The sums over the modes are given whether or not the crystal survives to each temperature, and leave out anharmonicity, thermal expansion and the electrons' part.", "The k-points can move a metal's low modes far: in our tests a denser mesh raised one by half in one metal, and made a large imaginary one real in another.", "An instability that the Fermi surface causes between the calculated wavevectors could be missed, as could a weak one to a uniform strain.", "The Debye temperature is that of a Debye spectrum with the same mean frequency, and can lie far from the usual one, which rests on the sound waves.", "Wavevectors q are in the reciprocal axes of the conventional cell.", "The values leave out spin–orbit coupling.", "The remaining notes are on the crystal's structure and ground state.", "A real form can lie above another if it is made at high pressure or temperature. DFT can also misrank two forms, as r²SCAN puts rutile above anatase, and hcp Co above bcc."], "values": {"has_imaginary_modes": false, "highest_frequency_cm-1": 246, "optical_frequencies_at_gamma_cm-1": [32, 32, 62, 62, 93, 98, 103, 103, 140, 149, 149, 212, 219, 245, 245], "frequencies_at_zone_boundary_cm-1": {"q = (0, 0, 1)": [21, 21, 39, 39, 66, 66, 90, 90, 95, 95, 105, 105, 149, 149, 219, 219, 246, 246], "q = (1/2, 0, 1/2)": [48, 53, 67, 70, 73, 80, 83, 90, 99, 106, 113, 130, 134, 145, 218, 224, 237, 246], "q = (1/2, 1/2, 0)": [66, 66, 70, 70, 80, 80, 92, 92, 95, 95, 127, 127, 134, 134, 220, 220, 238, 238]}, "dispersion_cm-1": {"(ζ, 0, 0)": {"ζ = 0": [0, 0, 0, 32, 32, 62, 62, 93, 98, 103, 103, 140, 149, 149, 212, 219, 245, 245], "ζ = 1/4*": [31, 34, 53, 53, 67, 71, 81, 90, 95, 101, 104, 127, 142, 151, 218, 221, 241, 245], "ζ = 1/2": [53, 54, 62, 67, 78, 80, 81, 91, 100, 104, 114, 130, 134, 144, 218, 224, 237, 246], "ζ = 3/4*": [42, 48, 53, 55, 73, 75, 85, 92, 94, 98, 109, 118, 143, 145, 218, 222, 242, 246], "ζ = 1": [21, 21, 39, 39, 66, 66, 90, 90, 95, 95, 105, 105, 149, 149, 219, 219, 246, 246]}, "(ζ, ζ, 0)": {"ζ = 0": [0, 0, 0, 32, 32, 62, 62, 93, 98, 103, 103, 140, 149, 149, 212, 219, 245, 245], "ζ = 1/8*": [20, 26, 45, 50, 53, 65, 70, 93, 95, 100, 105, 131, 145, 152, 217, 219, 243, 245], "ζ = 1/4": [42, 46, 65, 70, 71, 73, 90, 94, 94, 95, 110, 123, 135, 149, 219, 222, 240, 243], "ζ = 3/8*": [58, 62, 70, 71, 79, 80, 89, 91, 99, 100, 120, 125, 127, 142, 220, 221, 238, 240], "ζ = 1/2": [66, 66, 70, 70, 80, 80, 92, 92, 95, 95, 127, 127, 134, 134, 220, 220, 238, 238]}, "(0, 0, ζ)": {"ζ = 0": [0, 0, 0, 32, 32, 62, 62, 93, 98, 103, 103, 140, 149, 149, 212, 219, 245, 245], "ζ = 1/4*": [8, 8, 26, 34, 34, 62, 62, 96, 98, 102, 102, 137, 149, 149, 213, 220, 245, 245], "ζ = 1/2": [15, 15, 36, 36, 51, 64, 64, 96, 99, 99, 100, 129, 149, 149, 215, 221, 246, 246], "ζ = 3/4*": [19, 19, 38, 38, 66, 66, 74, 95, 96, 96, 102, 116, 149, 149, 217, 221, 246, 246], "ζ = 1": [21, 21, 39, 39, 66, 66, 90, 90, 95, 95, 105, 105, 149, 149, 219, 219, 246, 246]}}, "density_of_states": {"bin_width_cm-1": 20, "percent_of_modes": [0, 3, 10, 19, 20, 9, 11, 6, 0, 0, 6, 9, 7]}, "mean_frequency_cm-1": 121, "mean_frequency_by_element_cm-1": {"La": 91, "Ir": 94, "Ge": 179}, "debye_temperature_of_the_mean_frequency_K": 233, "widest_gap_cm-1": 60, "branch_groups": [{"branches": 14, "range_cm-1": [0, 152], "kinetic_energy_percent": {"La": 42, "Ir": 39, "Ge": 19}}, {"branches": 2, "range_cm-1": [212, 224], "kinetic_energy_percent": {"Ge": 85, "Ir": 13}}, {"branches": 2, "range_cm-1": [237, 246], "kinetic_energy_percent": {"Ge": 84, "Ir": 15}}], "zero_point_energy_meV_per_atom": 22.6, "vibrational_free_energy_meV_per_atom": {"50 K": 21, "100 K": 15, "200 K": -12, "298 K": -51, "600 K": -213, "1000 K": -487}, "vibrational_entropy_J_per_K_mol_atoms": {"50 K": 7.1, "100 K": 18.0, "200 K": 32.8, "298 K": 42.3, "600 K": 59.4, "1000 K": 72.0}, "isochoric_heat_capacity_J_per_K_mol_atoms": {"50 K": 11.8, "100 K": 19.1, "200 K": 23.1, "298 K": 24.1, "600 K": 24.7, "1000 K": 24.9}, "isochoric_specific_heat_at_298_K_J_per_g_K": 0.179, "mean_on_site_force_constant_N_per_m": {"La": 75, "Ir": 131, "Ge": 154}, "rms_displacement_along_one_axis_at_298_K_Å": {"La": 0.099, "Ir": 0.094, "Ge": 0.091}, "rms_displacement_along_one_axis_at_0_K_Å": {"La": 0.039, "Ir": 0.034, "Ge": 0.041}, "rms_displacement_by_axis_at_298_K_Å": {"La": {"c": 0.093, "perpendicular to c": 0.101}, "Ir": {"c": 0.088, "perpendicular to c": 0.097}, "Ge": {"c": 0.088, "perpendicular to c": 0.092}}}, "structure": {"cell": {"a": 4.373, "c": 14.241}, "sites": [["La", "4a", 0, 0, 0], ["Ir", "4a", 0, 0, 0.406], ["Ge", "4a", 0, 0, 0.5784]], "relaxed_in": "r²SCAN", "starting_structure": "a calculated one from the Materials Project"}, "ground_state": {"method": "r²SCAN", "program": "dft", "energy_above_hull_meV_per_atom": 6, "magnetic_order": "none"}, "notes_on_the_results": {"notes": ["For the interpolation, each force constant is shared among its pair's periodic images, with weights that fall as the seventh power of their distance, and the shares are then adjusted to meet Born and Huang's conditions of rotational invariance and zero stress. That leaves the modes at the superlattice's own wavevectors as they were calculated.", "The zone's boundary is listed only where a wave doubles the cell. The softest mode there has 51% of its kinetic energy on Ir, 37% on La and 12% on Ge, and moves the atoms mostly perpendicular to c.", "The dispersion's lines are in the reciprocal axes of the conventional cell, and run from Γ up to the wave that doubles the primitive cell. A point with * is interpolated, which is least sure for the lowest branches, and can make a real mode imaginary, or an imaginary one real.", "The remaining notes are on the crystal's structure and ground state.", "The crystal lies 6 meV per atom above another structure of this formula, one built by analogy with a form of LaIrSi, in space group P2_13."]}, "run_times": {"this_property": ["r²SCAN single point, 2 runs (6 atoms): 29 s (1,024 k-points) and 58 s (2,048 k-points) on 4 vCPUs (AMD EPYC).", "r²SCAN single point, 60 runs: from 25 s (6 atoms, 1,024 k-points) to 3.2 min (24 atoms, 256 k-points) on 16 vCPUs, summing to 2.0 h.", "phonopy, phonon spectrum and thermal properties from given force constants (6 atoms): 2 s on 4 vCPUs (AMD EPYC).", "phonopy, phonon spectrum and thermal properties from given force constants (6 atoms): 2 s on 1 vCPU (Intel Xeon).", "phonopy, phonon density of states from given force constants (6 atoms): 1 s on 1 vCPU (Intel Xeon).", "phonopy, phonon dispersion from given force constants (6 atoms): 1 s on 1 vCPU (Intel Xeon).", "Together these used 32 vCPU-hours."]}}